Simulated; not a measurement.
{"formula": "Ba5RhPd", "space_group": "C2/c", "property": "Bader charges", "method": {"name": "r²SCAN, with Bader's analysis of the density", "program": "our DFT code", "known_error": "In our tests on over 100 crystals, our DFT code's and VASP's mean charges of an element differed by 0.01 e in the median, and by about 0.3 e at most, in perchlorates, where our DFT code's match a calculation with all the electrons."}, "notes": ["Sites are numbered by element in the order of the structure's list, and are given only where an element's atoms differ by 0.05 e or more.", "A Bader charge is not an oxidation state: in a salt it's usually smaller, and in an alloy it also counts how the atoms share the space.", "Our own script averages the atoms' charges, and gives any maximum of the density on a bond between two like atoms of a non-metal or metalloid to those atoms.", "Electrons between the atoms, as in an electride, count as an atom's unless the density has a maximum there."], "structure": {"cell": {"a": 11.839, "b": 10.212, "c": 11.635, "beta": 109.81}, "sites": [["Ba", "4e", 0, 0.7395, 0.25], ["Ba", "8f", 0.1138, 0.3058, 0.1544], ["Ba", "8f", 0.1874, 0.0316, 0.5032], ["Rh", "4c", 0.25, 0.25, 0], ["Pd", "4e", 0, 0.0518, 0.25]], "relaxed_in": "r²SCAN", "starting_structure": "a calculated one from the Alexandria database"}, "values": {"mean_charges_e": {"Ba": 0.73, "Rh": -1.88, "Pd": -1.78}, "charges_of_unlike_sites_e": {"Ba1": 0.86, "Ba2": 0.71, "Ba3": 0.69}, "mean_basin_volumes_Å3": {"Ba": 47.2, "Rh": 44.1, "Pd": 50.9}}, "ground_state": {"method": "r²SCAN", "program": "our DFT code", "energy_above_hull_meV_per_atom": 92, "magnetic_order": "none"}, "run_times": {"this_property": ["Our DFT code, r²SCAN single point with Bader charges (14 atoms, 147 k-points): 31 s on 16 vCPUs (Intel Xeon)."]}}